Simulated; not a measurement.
{"formula": "Ca4(CN2)N2", "space_group": "Pnma", "property": "point defect", "of": {"defect": "interstitial Ca"}, "method": {"name": "r²SCAN supercell at one k-point, searched from several starting structures in PBEsol, relaxed in VASP, given its energies by single points in our DFT code, corrected for its size, and set against HSE06's band edges", "program": "VASP 6.6.1 for the supercells' structures, with our DFT code for their energies, our DFT code for the band edges and the permittivity, and pydefect 0.10.1 for the correction", "known_error": "This sort of defect wasn't checked systematically, but donors' levels deeper than 0.1 eV were 0.4 eV from measured ones on average, and anion vacancies' 0.6 eV; formation energies were 0.5 eV off for Schottky and Frenkel pairs, nearly all in halides, and a like calculation of neutral oxygen vacancies was 0.8 eV off. All those tests but the oxygen vacancies' had VASP's energies for the supercells, and not our DFT code's. The cells weren't relaxed again in our DFT code, which would usually change the energies only slightly. A capture's relaxation and emission peak are more sensitive to that."}, "notes": ["Charges from +2 to −2 were calculated, in a supercell of 108 atoms whose images lie 10.7 Å apart. There, at one mean-value k-point, away from Γ, VASP relaxed eleven defect structures with PBEsol, and then, with r²SCAN, the best at each charge that the defect held. A relaxation stops, often at its first step in the second functional, once it is predicted to gain under 4 meV more in the first or 8 meV in the second, and that gain is counted. One that runs out of steps may have up to 50 meV left. The size correction (after Kumagai and Oba) uses a static permittivity of 14.1 to 16.0 by axis.", "N₂ is taken as no richer than at 1000 K and 1 bar, and all else is at 0 K.", "Only its likeliest places were calculated, so a lower one may have been missed. Only the nearest neighbours are listed, so longer bonds may be left out. HSE06 often makes so wide a gap too narrow, by a few tenths of an eV or, in the widest, by over 2 eV, so levels may lie further from one edge or both than is given, and one just inside the true gap may be missed. The edges' error also passes into the formation energies of charged states, and of those with a shallow or localised carrier.", "The remaining notes are on the crystal's structure and ground state.", "The gap in r²SCAN is typically 20 to 30% too narrow, by our tests."], "caution": "Some of these results are doubtful; see the notes after them.", "structure": {"cell": {"a": 11.414, "b": 3.555, "c": 13.841}, "sites": [["Ca", "4c", 0.1133, 0.25, 0.1718], ["Ca", "4c", 0.1403, 0.25, 0.7605], ["Ca", "4c", 0.3764, 0.25, 0.8845], ["Ca", "4c", 0.3797, 0.25, 0.46], ["C", "4c", 0.3603, 0.25, 0.0873], ["N", "4c", 0.2332, 0.25, 0.3154], ["N", "4c", 0.2672, 0.25, 0.0423], ["N", "4c", 0.4543, 0.25, 0.1318], ["N", "4c", 0.5003, 0.25, 0.6167]], "relaxed_in": "r²SCAN", "starting_structure": "a calculated one from the Materials Project"}, "values": {"host_band_gap_eV": 2.79, "stable_charges": [2, 0], "further_charges_may_be_stable": true, "transition_levels": [{"charges": "+2/0", "above_valence_band_eV": 1.55, "below_conduction_band_eV": 1.24}], "formation_energy_with_fermi_level_at_valence_band_top_eV": {"+2": 0.09, "+1": 1.67, "0": 3.19}, "formation_energy_with_fermi_level_in_mid_gap_eV": 2.88, "growth_for_these_energies": {"favours_the_defect": "most", "chemical_potentials_from_elements_at_0_K_eV": {"Ca": -0.46}, "in_equilibrium_with": ["solid Ca₂C₃ from our own calculations", "solid Ca₂N from the Materials Project"]}, "opposite_growth": {"chemical_potentials_from_elements_at_0_K_eV": {"Ca": -0.98}, "in_equilibrium_with": ["N₂ gas at 1000 K and 1 bar", "solid CaCN₂ from the Materials Project"], "adds_to_formation_energy_eV": 0.52}, "capture_of_a_carrier": {"charge_before": 0, "captures": "hole", "zero_phonon_line_eV": 1.51, "relaxation_energy_eV": 0.76, "mean_phonon_energy_meV": 82, "huang_rhys_factor": 9.3, "classical_barrier_to_nonradiative_capture_eV": 0.18, "emission_peak_if_radiative_eV": 0.75, "emission_width_at_300_K_eV": 0.61}}, "ground_state": {"method": "r²SCAN", "program": "our DFT code", "energy_above_hull_meV_per_atom": 0, "magnetic_order": "none"}, "notes_on_the_results": {"notes": ["Aligned by the mean electrostatic potential, HSE06's valence-band top lies 0.48 eV below r²SCAN's, and its conduction-band bottom 0.16 eV above r²SCAN's, whose gap is 2.14 eV with the supercell's settings. Unless it is said below, a deep level stays put while those edges move, so its depth changes by that edge's shift.", "The formation energies and levels are from single points in our DFT code with r²SCAN, at the same k-point, on the structures that VASP relaxed: the perfect cell's and the defect's at charges of +2, +1, 0, −1 and −2. The elements' energies are our DFT code's too, as the chemical potentials are. The structures, the spins, the orbitals that decide which states count and the relaxation that follows a capture are VASP's. So are r²SCAN's own gap and band edges above, and the energy by which the perfect crystal traps a carrier, which therefore compares only roughly with the energies here.", "The level (+2/0) takes more than one electron at once, but there the charge +1 lies 0.03 eV higher, so near that a negative U isn't shown.", "At a charge of +2, it has 4 N at 2.23 to 2.32 Å and 4 Ca at 2.61 to 2.69 Å, and one Ca atom has moved 0.9 Å away from it. At a charge of 0, it has 5 N at 2.22 to 2.61 Å and 2 C at 2.42 to 2.47 Å. At a charge of −1, with one unpaired electron and 72% of the atoms' spin on one C and two N, it has 5 N at 2.26 to 2.51 Å and 2 C at 2.49 to 2.52 Å. At a charge of −2, it has 5 N at 2.31 to 2.54 Å and 2 C at 2.55 Å.", "From its element at 0 K, whatever else that would form, it costs 0.46 eV less.", "At a charge of 0 the defect can capture a hole from the valence-band top, which frees 1.51 eV. The atoms then move, by 2.2 amu^½ Å in mass-weighted distance, and give 0.76 eV to phonons, so the emission peaks at 0.75 eV. Of that relaxation, 0.20 eV is the correction for the cell's size, mostly for the ions' polarisation beyond it. The motion and its forces are only those within the cell. By the forces that set off that motion, the phonons' mean energy is 82 meV, and so the Huang–Rhys factor is 9.3. That makes the band 0.59 eV wide at half its height in the cold, and 0.61 eV at 300 K. The two states' parabolas cross 0.18 eV up, which is the classical barrier to capture without light. Any error in HSE06's gap passes into these energies. This capture is at the level (+1/0), 1.51 eV above the valence-band top and 1.27 eV below the conduction-band bottom. That isn't among the levels above, since the state at a charge of +1 misses being stable by 0.03 eV where it comes nearest. In that state, with one unpaired electron and 73% of the atoms' spin on one C and two N, it has 5 N at 2.29 to 2.64 Å, 2 C at 2.41 Å and 1 Ca at 2.75 Å. Stiff modes rule the phonons' mean energy, so the Huang–Rhys factor is a lower bound. The hole is taken from its band's edge, though by this method it first traps itself in this crystal, by 0.31 eV, which would lower the zero-phonon line by as much. In our tests in GaN, this method's emission peaks were 0.15 to 0.9 eV too low.", "At a charge of −1 or −2 the defect has more electrons than its kind usually holds. The extra electrons may be trapped on the host's atoms beside it, and no run shows whether they would be lower if trapped far away.", "At a charge of −1, but for the move of the conduction-band bottom to HSE06's, electrons are bound hardly more deeply than in the perfect crystal, if at all, and may lie on the host. So that charge isn't counted. Whether a charge more negative than 0 is stable isn't known, since that turns on an energy that this method can't give.", "These numbers aren't settled, and are only for information. With the Fermi level at the valence-band top, the formation energy came out at 5.28 eV at a charge of −1 and 7.47 eV at −2. Counted from the valence-band top, the runs put the level (0/−1) at 2.09 eV and the level (−1/−2) at 2.20 eV."]}, "run_times": {"this_property": ["Our DFT code, r²SCAN single point (36 atoms, 20 k-points): 26 s on 4 vCPUs (Intel Xeon Platinum 8259CL).", "Our DFT code, HSE06 single point with band energies (36 atoms, 24 k-points, bands at 1 k-point): 2.7 min on 32 vCPUs (Intel Xeon).", "Our DFT code, r²SCAN single point with band energies (36 atoms, 48 k-points, bands at 4 k-points): 22 s on 4 vCPUs (AMD EPYC 9R45).", "Our DFT code, r²SCAN DFPT Γ-point phonons, permittivity and Born charges with their ground state (36 atoms, 28 k-points, further k-points of its own for the field's response): 89 s on 16 vCPUs (AMD EPYC).", "pydefect, finite-size charge corrections, 15 runs: 2 to 3 s each on 4 vCPUs, summing to 35 s.", "Our DFT code, r²SCAN single point, 6 runs (1 k-point): from 45 s (109 atoms, charged cell) to 1.9 min (109 atoms, spin-polarised, charged cell) on 4 vCPUs (Intel Xeon), summing to 6.6 min.", "Its runs, timed or not, include those on the perfect crystal, and any on an element, but not those behind its hull of competing phases."]}}